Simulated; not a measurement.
{"formula": "Mg2SnF6", "space_group": "P-31m", "property": "band gap", "method": {"name": "HSE06, without phonons or spin–orbit coupling, but for the values that name the coupling", "program": "dft", "known_error": "In our tests on ten ionic halides to which it gave 4 to 6 eV, HSE06 was 1.1 to 2.6 eV narrower than the measured band gap."}, "notes": ["HSE06's band edges were sought on its k-mesh, at points where the ground state's bands lie at or near their edges, and where its own levels pointed to a narrower gap. So a place that symmetry doesn't fix is usually taken from those bands, and is only rough.", "The change that spin–orbit coupling makes to the gap is from HSE06 made self-consistent with it.", "Coordinates of k are in the reciprocal axes of the conventional cell."], "values": {"band_gap_eV": 5.49, "gap_type": "indirect", "valence_top_at": "near k = (0.65, −0.33, 0.19)", "conduction_bottom_at": "A", "least_direct_gap_eV": 5.64, "least_direct_gap_at": "A", "band_gap_with_spin_orbit_eV": 5.44, "least_direct_gap_with_spin_orbit_eV": 5.59}, "structure": {"cell": {"a": 5.255, "c": 5.095}, "sites": [["Mg", "2c", "1/3", "2/3", 0], ["Sn", "1b", 0, 0, 0.5], ["F", "6k", 0.3669, 0, 0.2109]], "relaxed_in": "r²SCAN", "starting_structure": "a calculated one from the Alexandria database"}, "ground_state": {"method": "r²SCAN", "program": "dft", "energy_above_hull_meV_per_atom": 64, "band_gap_eV": 4.65, "band_gap_with_spin_orbit_eV": 4.59, "magnetic_order": "none"}, "run_times": {"this_property": ["HSE06 single point with band energies, 2 runs (9 atoms, 4×4×4 k-mesh): 8 s (bands at 1 k-point) and 13 s (bands at 2 k-points) on 16 vCPUs.", "HSE06+SOC single point with band energies (9 atoms, 4×4×4 k-mesh, bands at 1 k-point): 71 s on 16 vCPUs (AMD EPYC).", "Together these used 25 vCPU-minutes."]}}